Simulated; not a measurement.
{"material": "CuZn(110) on Ta₂O₅(110) (B-type pentoxide structure)", "family": "metal films on oxides and halides", "design": {"metal": "CuZn(110)", "substrate": "Ta2O5(110)"}, "interface": "CuZn(110) on Ta₂O₅(110) (B-type pentoxide structure)", "metal_structure": "caesium chloride", "model": "A clean film on a clean face, at 0 K. It is strained to a common cell with at least six of its atoms to a layer, and never to a smaller one or a multiple of that, even where the two lattices match, so it usually meets the face at many different sites. The work of adhesion is the work to part them, or twice the metal's surface energy if that is less. The contact angle follows from it by the Young–Dupré equation.", "method": "r²SCAN+rVV10 with PAW at 450 eV, in the DFT code. The learned potential PET-MAD searched for the face's reconstruction and the film's placing, and DFT relaxed the lowest that it found, with the ceramic's lower half held and the film's outer layers rigid. There is no dipole correction. Each material's crystal and surface energy, and an insulator's band edges, were calculated once beforehand, and aren't among this design's timed runs.", "check_against_measurements": {"summary": "The work of adhesion was compared with published wetting, mostly read at second hand (Harding 1970, Ogino 1973, Li 1992, Gladkikh 2015, and others). Nearly all is of liquid drops, whose works were divided by 0.78, the median ratio of the liquids' measured tensions to the calculated surface energies. On 46 pairs, changes were 0.73 J/m² off, against 0.84 for predicting none, but changes of substrate alone were no better than predicting none, and Fe, Co and Ni on silica came out about 1 J/m² too low. So the least change is supported only for a change of metal. A single contact angle, fitted to all pairs, does better, at 0.60. Pairs that reacted in the laboratory were left out, though some are allowed here, such as Ti on MgO. The angle was not scored, and the height and the barrier are unchecked. Three pairs that were found later, on Y₂O₃ and BaTiO₃, were missed by 0.4 to 0.6 J/m², and leave those figures nearly as they are. Only 16 of the listed crystals were compared, so the rest are unchecked, as are films of Sb, Bi and compounds.", "properties": {"work of adhesion": {"bar": "missed, with an error in a change of 0.73 J/m² where at most 0.45 was allowed, and 73% of signs right where 80% were needed", "least_change_taken_as_resolved": "0.8 J/m²"}}, "failed": {"a work of adhesion's change between two substrates": "an error in a change of 0.68 J/m², against a bar of 0.45 and 0.60 for predicting no change"}}, "known_limit": "The work to part is the strained film's, while the metal's surface energy is the unstrained one. The contact angle, the cap on the work of adhesion and any interface energy therefore mix the two, and may be biased where the strain changes the film's area by over 5%, as it does in this cell. The size of that bias wasn't calculated.", "warnings": ["There is no Hubbard U, and no spin unless the metal is a magnet, so electrons that pass to the oxide's cations are poorly described.", "The film is perfectly ordered, and none of its elements is let gather at a face. Its contact angle is only formal."], "caution": "Some of these results are doubtful; see the notes after them.", "work_of_adhesion_J_per_m2": 0.87, "work_to_part_J_per_m2": 0.87, "work_to_part_before_sides_relax_J_per_m2": 1.74, "work_to_part_by_PET_MAD_J_per_m2": 0.62, "given_back_as_sides_relax_J_per_m2": {"film": 0.32, "ceramic": 0.55}, "contact_angle_degrees": 118, "metal_surface_energy_J_per_m2": 1.61, "ceramic_surface_energy_mean_of_both_faces_J_per_m2": 1.43, "first_layer_above_highest_ceramic_atom_angstrom": 2.14, "first_layer_to_nearest_ceramic_atom": {"Cu–O": {"least_angstrom": 2.17, "mean_angstrom": 3.17, "film_atoms": 10, "film_atoms_near_the_least": 1, "near_means_within_angstrom": 0.35}, "Cu–Ta": {"least_angstrom": 2.7, "mean_angstrom": 3.63, "film_atoms": 10, "film_atoms_near_the_least": 3, "near_means_within_angstrom": 0.35}, "Zn–O": {"least_angstrom": 2.0, "mean_angstrom": 2.61, "film_atoms": 10, "film_atoms_near_the_least": 5, "near_means_within_angstrom": 0.35}, "Zn–Ta": {"least_angstrom": 2.77, "mean_angstrom": 3.26, "film_atoms": 10, "film_atoms_near_the_least": 4, "near_means_within_angstrom": 0.35}}, "in_the_top_angstrom_of_a_cell_of_the_bare_face": "2 O and 1 Ta", "area_angstrom2": 110.0, "film_principal_strains": [-0.0174, -0.0628], "angle_as_laid_between_film_shortest_in_plane_bond_and_face_shortest_repeat_degrees": 53.8, "k_mesh": [5, 2, 1], "electron_barrier_with_HSE06_edges_eV": 1.41, "ceramic_HSE06_gap_on_its_mesh_eV": 4.79, "barrier_range_over_the_middle_atoms_eV": 0.84, "barrier_definition": "The bulk's HSE06 conduction edge, lined up on the electrostatic potential at the slab's middle atoms, less the slab's r²SCAN+rVV10 Fermi level. The range is the span of those atoms' line-ups. That span is between single sites of a thin, relaxed slab, and isn't the mean's error. In 173 test designs the innermost atoms alone moved the mean by at most about 0.25 eV.", "bulk_HSE06_and_r2SCAN_edges_seconds_on_16_CPUs": 100, "crystals": ["Ta₂O₅ is indexed in C2/c, with a = 12.782 Å, b = 4.846 Å, c = 5.512 Å, β = 104.2°, as DFT relaxed it. It started from the Crystallography Open Database's entry 1528678, of Nb2O5, which PET-MAD relaxed first.", "CuZn is indexed in Pm-3m, with a = 2.906 Å, as DFT relaxed it. It started from the Crystallography Open Database's entry 9008814, which PET-MAD relaxed first."], "structure_relaxed_by_PET_MAD": {"cell_angstrom": [[5.512, 0.0, 0.0], [0.807, 19.957, 0.0], [0.0, 0.0, 28.142]], "elements": ["O", "O", "O", "Ta", "Ta", "Ta", "O", "O", "O", "O", "O", "O", "O", "O", "O", "Ta", "Ta", "Ta", "O", "O", "O", "O", "O", "O", "Ta", "Ta", "Ta", "O", "O", "O", "O", "O", "O", "O", "O", "O", "Ta", "Ta", "Ta", "O", "O", "O", "O", "O", "O", "Ta", "Ta", "Ta", "O", "O", "O", "O", "O", "O", "O", "O", "O", "Ta", "Ta", "Ta", "O", "O", "O", "O", "O", "O", "Ta", "Ta", "Ta", "O", "O", "O", "O", "O", "O", "O", "O", "O", "Ta", "Ta", "Ta", "O", "O", "O", "Zn", "Zn", "Zn", "Zn", "Zn", "Zn", "Zn", "Zn", "Zn", "Zn", "Cu", "Cu", "Cu", "Cu", "Cu", "Cu", "Cu", "Cu", "Cu", "Cu", "Zn", "Zn", "Zn", "Zn", "Zn", "Zn", "Zn", "Zn", "Zn", "Zn", "Cu", "Cu", "Cu", "Cu", "Cu", "Cu", "Cu", "Cu", "Cu", "Cu", "Zn", "Zn", "Zn", "Zn", "Zn", "Zn", "Zn", "Zn", "Zn", "Zn", "Cu", "Cu", "Cu", "Cu", "Cu", "Cu", "Cu", "Cu", "Cu", "Cu", "Zn", "Zn", "Zn", "Zn", "Zn", "Zn", "Zn", "Zn", "Zn", "Zn", "Cu", "Cu", "Cu", "Cu", "Cu", "Cu", "Cu", "Cu", "Cu", "Cu"], "positions_angstrom": [[5.238, 4.627, 5.5], [3.67, 11.279, 5.5], [2.101, 17.931, 5.5], [0.214, 2.833, 6.097], [4.158, 9.485, 6.097], [2.589, 16.138, 6.097], [0.276, 0.993, 5.628], [4.22, 7.646, 5.628], [2.652, 14.298, 5.628], [2.724, 0.576, 6.55], [1.156, 7.229, 6.55], [5.099, 13.881, 6.55], [1.899, 3.075, 6.663], [5.842, 9.727, 6.663], [4.274, 16.38, 6.663], [5.02, 6.116, 6.748], [3.451, 12.768, 6.748], [1.883, 19.42, 6.748], [4.558, 2.713, 7.479], [2.99, 9.365, 7.479], [1.421, 16.017, 7.479], [3.505, 5.5, 7.644], [1.936, 12.152, 7.644], [5.88, 18.804, 7.644], [2.895, 1.831, 7.968], [1.326, 8.483, 7.968], [5.27, 15.136, 7.968], [0.696, 5.204, 8.106], [4.64, 11.856, 8.106], [3.071, 18.508, 8.106], [1.092, 0.964, 8.439], [5.036, 7.617, 8.439], [3.467, 14.269, 8.439], [3.882, 0.627, 9.082], [2.314, 7.279, 9.082], [0.745, 13.931, 9.082], [2.202, 5.169, 9.203], [0.634, 11.821, 9.203], [4.577, 18.474, 9.203], [2.566, 3.295, 9.241], [0.997, 9.947, 9.241], [4.941, 16.599, 9.241], [5.334, 2.978, 10.246], [3.785, 9.654, 10.293], [2.212, 16.312, 10.239], [0.154, 1.122, 10.197], [4.089, 7.797, 10.182], [2.502, 14.501, 10.152], [3.979, 5.621, 10.314], [2.429, 12.272, 10.315], [0.856, 18.925, 10.286], [1.231, 5.324, 10.952], [5.213, 12.02, 10.972], [3.654, 18.622, 10.968], [1.713, 1.129, 11.212], [5.617, 7.729, 11.228], [4.096, 14.467, 11.158], [4.941, 4.417, 11.459], [3.435, 11.143, 11.474], [1.788, 17.781, 11.522], [4.444, 0.811, 11.736], [2.86, 7.492, 11.712], [1.346, 14.188, 11.738], [3.42, 3.538, 12.213], [1.924, 10.33, 12.311], [5.768, 16.929, 12.286], [2.861, 0.158, 12.482], [1.316, 6.808, 12.467], [5.233, 13.622, 12.425], [0.53, 3.259, 12.84], [4.561, 10.029, 12.902], [2.917, 16.627, 12.894], [5.123, 5.698, 12.962], [3.576, 12.491, 12.958], [1.988, 19.096, 12.835], [2.158, 5.409, 13.587], [0.669, 12.227, 13.69], [4.456, 18.807, 13.814], [2.156, 3.392, 13.57], [0.668, 10.088, 13.648], [4.509, 16.886, 13.662], [2.564, 1.501, 13.888], [1.095, 8.205, 13.8], [4.952, 14.881, 13.839], [5.823, 32.307, 15.294], [5.694, 28.76, 16.25], [5.678, 25.196, 14.894], [5.734, 21.298, 16.217], [6.562, 37.015, 16.323], [8.759, 32.636, 14.675], [8.499, 28.512, 15.985], [8.491, 25.236, 15.614], [8.412, 21.289, 15.962], [9.283, 37.058, 16.287], [8.115, 34.966, 16.21], [7.257, 30.583, 16.331], [6.945, 26.66, 16.586], [7.007, 23.442, 16.298], [7.061, 19.209, 16.358], [5.292, 34.984, 15.9], [4.209, 30.674, 16.244], [4.515, 26.695, 16.565], [4.378, 23.42, 16.312], [4.349, 19.166, 16.064], [6.082, 34.531, 18.349], [5.818, 31.384, 18.365], [5.754, 27.151, 18.602], [5.649, 22.937, 18.435], [5.51, 18.801, 18.379], [8.883, 34.521, 18.533], [8.626, 31.368, 18.477], [8.51, 27.11, 18.484], [8.407, 22.958, 18.406], [8.327, 18.783, 18.427], [7.343, 32.923, 17.084], [7.202, 29.241, 18.478], [7.06, 25.008, 18.453], [6.996, 20.858, 18.458], [7.661, 36.649, 18.475], [4.308, 33.02, 16.932], [4.419, 29.252, 18.442], [4.336, 25.018, 18.446], [4.175, 20.867, 18.196], [4.898, 36.639, 18.519], [6.032, 32.953, 20.586], [5.871, 28.962, 20.586], [5.71, 24.97, 20.586], [5.548, 20.979, 20.586], [6.194, 36.944, 20.586], [8.789, 32.953, 20.586], [8.627, 28.962, 20.586], [8.466, 24.97, 20.586], [8.305, 20.979, 20.586], [8.95, 36.944, 20.586], [7.491, 34.948, 20.586], [7.33, 30.957, 20.586], [7.169, 26.966, 20.586], [7.007, 22.974, 20.586], [6.846, 18.983, 20.586], [4.735, 34.948, 20.586], [4.574, 30.957, 20.586], [4.412, 26.966, 20.586], [4.251, 22.974, 20.586], [4.09, 18.983, 20.586], [6.113, 34.948, 22.642], [5.952, 30.957, 22.642], [5.79, 26.966, 22.642], [5.629, 22.974, 22.642], [5.468, 18.983, 22.642], [8.869, 34.948, 22.642], [8.708, 30.957, 22.642], [8.547, 26.966, 22.642], [8.385, 22.974, 22.642], [8.224, 18.983, 22.642], [7.411, 32.953, 22.642], [7.249, 28.962, 22.642], [7.088, 24.97, 22.642], [6.927, 20.979, 22.642], [7.572, 36.944, 22.642], [4.654, 32.953, 22.642], [4.493, 28.962, 22.642], [4.332, 24.97, 22.642], [4.17, 20.979, 22.642], [4.816, 36.944, 22.642]]}, "structure_relaxed_by_DFT": {"cell_angstrom": [[5.512, 0.0, 0.0], [0.807, 19.957, 0.0], [0.0, 0.0, 28.142]], "elements": ["O", "O", "O", "Ta", "Ta", "Ta", "O", "O", "O", "O", "O", "O", "O", "O", "O", "Ta", "Ta", "Ta", "O", "O", "O", "O", "O", "O", "Ta", "Ta", "Ta", "O", "O", "O", "O", "O", "O", "O", "O", "O", "Ta", "Ta", "Ta", "O", "O", "O", "O", "O", "O", "Ta", "Ta", "Ta", "O", "O", "O", "O", "O", "O", "O", "O", "O", "Ta", "Ta", "Ta", "O", "O", "O", "O", "O", "O", "Ta", "Ta", "Ta", "O", "O", "O", "O", "O", "O", "O", "O", "O", "Ta", "Ta", "Ta", "O", "O", "O", "Zn", "Zn", "Zn", "Zn", "Zn", "Zn", "Zn", "Zn", "Zn", "Zn", "Cu", "Cu", "Cu", "Cu", "Cu", "Cu", "Cu", "Cu", "Cu", "Cu", "Zn", "Zn", "Zn", "Zn", "Zn", "Zn", "Zn", "Zn", "Zn", "Zn", "Cu", "Cu", "Cu", "Cu", "Cu", "Cu", "Cu", "Cu", "Cu", "Cu", "Zn", "Zn", "Zn", "Zn", "Zn", "Zn", "Zn", "Zn", "Zn", "Zn", "Cu", "Cu", "Cu", "Cu", "Cu", "Cu", "Cu", "Cu", "Cu", "Cu", "Zn", "Zn", "Zn", "Zn", "Zn", "Zn", "Zn", "Zn", "Zn", "Zn", "Cu", "Cu", "Cu", "Cu", "Cu", "Cu", "Cu", "Cu", "Cu", "Cu"], "positions_angstrom": [[5.238, 4.627, 5.5], [3.67, 11.279, 5.5], [2.101, 17.931, 5.5], [0.214, 2.833, 6.097], [4.158, 9.485, 6.097], [2.589, 16.138, 6.097], [0.276, 0.993, 5.628], [4.22, 7.646, 5.628], [2.652, 14.298, 5.628], [2.724, 0.576, 6.55], [1.156, 7.229, 6.55], [5.099, 13.881, 6.55], [1.899, 3.075, 6.663], [5.842, 9.727, 6.663], [4.274, 16.38, 6.663], [5.02, 6.116, 6.748], [3.451, 12.768, 6.748], [1.883, 19.42, 6.748], [4.558, 2.713, 7.479], [2.99, 9.365, 7.479], [1.421, 16.017, 7.479], [3.505, 5.5, 7.644], [1.936, 12.152, 7.644], [5.88, 18.804, 7.644], [2.895, 1.831, 7.968], [1.326, 8.483, 7.968], [5.27, 15.136, 7.968], [0.696, 5.204, 8.106], [4.64, 11.856, 8.106], [3.071, 18.508, 8.106], [1.092, 0.964, 8.439], [5.036, 7.617, 8.439], [3.467, 14.269, 8.439], [3.882, 0.627, 9.082], [2.314, 7.279, 9.082], [0.745, 13.931, 9.082], [2.202, 5.169, 9.203], [0.634, 11.821, 9.203], [4.577, 18.474, 9.203], [2.566, 3.295, 9.241], [0.997, 9.947, 9.241], [4.941, 16.599, 9.241], [5.336, 2.984, 10.21], [3.786, 9.66, 10.263], [2.22, 16.314, 10.204], [0.143, 1.123, 10.211], [4.076, 7.8, 10.198], [2.499, 14.494, 10.168], [3.973, 5.619, 10.296], [2.424, 12.268, 10.295], [0.854, 18.92, 10.272], [1.234, 5.341, 10.919], [5.217, 12.021, 10.941], [3.656, 18.633, 10.936], [1.703, 1.123, 11.199], [5.608, 7.726, 11.22], [4.097, 14.465, 11.141], [4.953, 4.414, 11.448], [3.432, 11.135, 11.474], [1.806, 17.771, 11.509], [4.432, 0.831, 11.719], [2.849, 7.513, 11.7], [1.343, 14.195, 11.722], [3.438, 3.554, 12.207], [1.924, 10.352, 12.314], [5.799, 16.915, 12.258], [2.86, 0.166, 12.509], [1.312, 6.814, 12.489], [5.234, 13.624, 12.44], [0.552, 3.27, 12.774], [4.552, 10.057, 12.87], [2.943, 16.641, 12.854], [5.134, 5.703, 12.943], [3.574, 12.516, 12.914], [1.987, 19.099, 12.82], [2.168, 5.42, 13.545], [0.657, 12.253, 13.673], [4.468, 18.81, 13.738], [2.161, 3.387, 13.559], [0.654, 10.097, 13.652], [4.533, 16.897, 13.643], [2.551, 1.504, 13.878], [1.07, 8.216, 13.789], [4.961, 14.895, 13.816], [5.86, 32.338, 15.327], [5.725, 28.738, 16.233], [5.693, 25.155, 14.909], [5.67, 21.286, 16.21], [6.463, 37.012, 16.32], [8.787, 32.604, 14.686], [8.565, 28.517, 16.062], [8.483, 25.217, 15.598], [8.375, 21.274, 16.089], [9.183, 37.048, 16.244], [8.008, 34.962, 16.214], [7.29, 30.57, 16.282], [6.972, 26.672, 16.554], [6.996, 23.417, 16.242], [6.978, 19.189, 16.322], [5.186, 34.969, 15.898], [4.257, 30.664, 16.184], [4.542, 26.655, 16.528], [4.371, 23.409, 16.249], [4.248, 19.173, 16.238], [6.105, 34.549, 18.314], [5.834, 31.336, 18.33], [5.768, 27.121, 18.567], [5.659, 22.94, 18.387], [5.523, 18.785, 18.391], [8.898, 34.536, 18.491], [8.65, 31.318, 18.439], [8.534, 27.09, 18.455], [8.407, 22.947, 18.356], [8.314, 18.777, 18.371], [7.357, 32.892, 17.13], [7.218, 29.202, 18.4], [7.079, 24.993, 18.394], [6.989, 20.85, 18.404], [7.651, 36.641, 18.43], [4.303, 32.997, 16.932], [4.432, 29.222, 18.38], [4.335, 24.993, 18.402], [4.205, 20.872, 18.343], [4.882, 36.639, 18.447], [6.042, 32.947, 20.53], [5.881, 28.955, 20.53], [5.719, 24.964, 20.53], [5.558, 20.973, 20.53], [6.203, 36.938, 20.53], [8.798, 32.947, 20.53], [8.637, 28.955, 20.53], [8.475, 24.964, 20.53], [8.314, 20.973, 20.53], [8.959, 36.938, 20.53], [7.501, 34.942, 20.53], [7.339, 30.951, 20.53], [7.178, 26.96, 20.53], [7.017, 22.968, 20.53], [6.855, 18.977, 20.53], [4.745, 34.942, 20.53], [4.583, 30.951, 20.53], [4.422, 26.96, 20.53], [4.261, 22.968, 20.53], [4.099, 18.977, 20.53], [6.123, 34.942, 22.585], [5.961, 30.951, 22.585], [5.8, 26.96, 22.585], [5.639, 22.968, 22.585], [5.477, 18.977, 22.585], [8.879, 34.942, 22.585], [8.717, 30.951, 22.585], [8.556, 26.96, 22.585], [8.395, 22.968, 22.585], [8.233, 18.977, 22.585], [7.42, 32.947, 22.585], [7.259, 28.955, 22.585], [7.097, 24.964, 22.585], [6.936, 20.973, 22.585], [7.581, 36.938, 22.585], [4.664, 32.947, 22.585], [4.503, 28.955, 22.585], [4.341, 24.964, 22.585], [4.18, 20.973, 22.585], [4.825, 36.938, 22.585]]}, "notes_on_the_results": {"warnings": ["The first layer has been pulled out of shape. For 1 of its 10 Zn, the nearest atom of the film's other layers is 3.75 Å away, against 2.47 Å as it was laid. Parting the film just behind that layer wasn't calculated.", "In every placing that PET-MAD tried, some atom left its layer, so this interface is not abrupt."]}, "run_times": ["search of a film's placings with PET-MAD (164 atoms): 291 s on 16 vCPUs (AMD EPYC).", "r²SCAN+rVV10 relaxation of a slab, 5 runs (80 to 164 atoms): 66 to 1,154 s each on 16 vCPUs (AMD EPYC).", "r²SCAN+rVV10 levels of a slab (164 atoms): 246 s on 16 vCPUs (Intel Xeon)."]}